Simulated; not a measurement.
{"formula": "Ni8Ge2Si", "space_group": "Immm", "property": "plasma frequency and Fermi velocity", "method": {"name": "r²SCAN", "program": "The DFT code and BoltzTraP2 26.3.1", "known_error": "In our tests on 28 metals, its plasma frequencies missed the measured ones by 13% in the median and were mostly too high, most of all in the magnets Fe and FeSn, at 1.7 and 2.6 times the measured."}, "notes": ["BoltzTraP2 interpolated the bands from 645 irreducible k-points. The sums over the Fermi surface are at 300 K, without spin–orbit coupling. The plasma frequency is Drude's, unscreened. All electrons are taken to have one mean free path λ, which isn't calculated. Correlations that make electrons heavier are left out."], "structure": {"cell": {"a": 3.633, "b": 6.412, "c": 10.706}, "sites": [["Ni", "4g", 0, 0.2838, 0], ["Ni", "4i", 0, 0, 0.1505], ["Ni", "8l", 0, 0.2376, 0.3386], ["Ge", "4j", 0.5, 0, 0.3223], ["Si", "2b", 0, 0.5, 0.5]], "relaxed_in": "r²SCAN", "starting_structure": "a calculated one from the Alexandria database"}, "values": {"plasma_frequency_eV": 3.7, "rms_fermi_velocity_1e5_m_per_s": 3.84, "resistivity_times_mean_free_path_1e-16_ohm_m2": 14.4, "lowest_plasma_frequency_eV": 2.98, "highest_plasma_frequency_eV": 4.28, "resistivity_times_mean_free_path_along_best_axis_1e-16_ohm_m2": 10.7, "resistivity_times_mean_free_path_along_worst_axis_1e-16_ohm_m2": 21.4}, "ground_state": {"method": "r²SCAN", "program": "dft", "energy_above_hull_meV_per_atom": 48, "magnetic_order": "none"}, "notes_on_the_results": {"notes": ["The plasma frequency is 4.28 eV along b, 3.73 along c and 2.98 along a, with a root mean square of 3.70. On their own k-mesh, these sums have 0.40 states per eV and atom at the Fermi level.", "The resistivity times λ is 10.7 × 10⁻¹⁶ Ω m² along b, 14.8 along c and 21.4 along a, with a harmonic mean of 14.4."]}, "run_times": {"this_property": ["r²SCAN single point with band energies, 5 runs (11 atoms, 432 k-points): from 11 s (bands at 98 k-points) to 20 s (bands at 645 k-points) on 16 vCPUs (AMD EPYC), summing to 74 s.", "BoltzTraP2, band interpolation and Boltzmann transport, 3 runs (11 atoms, 7 bands): from 6 s (98 irreducible k-points) to 10 s (645 irreducible k-points) on 4 vCPUs (AMD EPYC), summing to 22 s.", "Together these used 21 vCPU-minutes."]}}